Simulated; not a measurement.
{"formula": "BaYMg2", "space_group": "P4/mmm", "property": "a calculation that gave no result", "of": {"calculation": "magnetocrystalline anisotropy", "settings": {"functional": "r2SCAN", "self-consistent": false}}, "method": {"name": "magnetocrystalline anisotropy, for the crystal as relaxed in r²SCAN", "program": "dft"}, "caution": "The crystal's structure or ground state is in some doubt; see the notes after the results.", "structure": {"cell": {"a": 3.996, "c": 8.478}, "sites": [["Ba", "1a", 0, 0, 0], ["Y", "1b", 0, 0, 0.5], ["Mg", "2h", 0.5, 0.5, 0.2976]], "relaxed_in": "r²SCAN", "starting_structure": "a calculated one from the Alexandria database"}, "ground_state": {"method": "r²SCAN", "program": "dft", "energy_above_hull_meV_per_atom": 44, "magnetic_order": "ferromagnetic", "kind_of_order_is_decided_in_this_method": false}, "notes_on_the_results": {"notes": ["The anisotropy is not settled, since the spins' response to spin–orbit coupling could not be solved.", "The remaining notes are on the crystal's structure and ground state.", "The magnetic order is undecided, since a rougher run with opposed spins, which are slight within the atomic spheres, ended near or below parallel spins and wasn't followed up. DFT often gives a metal weak moments that the real one lacks, so this one's may not be real."]}, "run_times": {"this_calculation": ["r²SCAN single point with force-theorem magnetic anisotropy, stopped by an error (4 atoms, 432 k-points, spin-polarised): 20 s on 16 vCPUs (AMD EPYC)."]}}